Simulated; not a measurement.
{"molecule": "FeBr(CO)", "what": "The cross section and rate for the ionisation of bromo(carbonyl)iron by electrons, with its polarisability, in the gas", "formula": "CBrFeO", "ligands": {"CO": "carbonyl"}, "about": "Each species is calculated as one molecule in vacuum, in its lowest form found. Molecules are chosen to fill series, and some have never been made.", "series": ["The ions of MBr(CO), in the gas", "The ions of Fe(CO)X, in the gas", "The ions of FeBrₙ(CO), in the gas", "The ions of FeBr(CO)ₙ, in the gas"], "method": {"structure": "The lowest form found of the neutral, a quartet, from starts that the learned potential OrbMol-v2 proposed. It was relaxed in ωB97X-D3(BJ), in PySCF.", "cross_section": "The binary-encounter-Bethe (BEB) model of Kim and Rudd (Phys. Rev. A 50, 3954), a formula with no fitted constant, on the binding and kinetic energies of Hartree–Fock orbitals from PySCF 2.15.1. Those are in def2-TZVP. The level with the largest share (90%) of the orbital that ωB97X-D3(BJ)'s ion lacks is moved to ωB97M-V's vertical ionisation energy, as is any that lies above that, and the others keep Hartree–Fock's energies, which are often too deep. The rates depend strongly on those levels, so they're rougher than the peak. It's the total over all the ions that a collision gives, but leaves out excitation followed by autoionisation. Orbitals of like energies are listed together. Atoms beyond Ne have that basis uncontracted, and SBKJC core potentials, after Huo and Kim (Chem. Phys. Lett. 319, 576). Ionisation from those cores is left out.", "on_G₀W₀'s_levels": "The same sum, on ωB97X-D3(BJ)'s orbitals in that basis, with their binding energies from PySCF's G₀W₀ (density-fitted, by analytic continuation), and with no level moved. Each estimates a band of the photoelectron spectrum, without spin–orbit coupling, though beyond about 20 eV a real band often breaks up into satellites. Levels that DFT puts deeper than 40 eV only keep DFT's energies, and are marked so. A level's make-up is Löwdin's, in the free atoms' orbitals. Each spin has levels of its own, which only roughly stand for the ion's multiplets.", "dipole_and_polarisability": "ωB97M-V without its VV10 term, in PySCF, with all electrons in x2c-TZVPPall and diffuse functions. The polarisability is the electronic part alone, from the dipole in small static fields."}, "checks_against_measurements": ["On 1 measured peak cross section of a transition metal's compound, BEB on Hartree–Fock's levels is off by 0.30 Å² (2.0%), but that is too few to judge. BEB on G₀W₀'s levels is off by 9.7%.", "The rates, and the cross sections away from the peak, aren't checked.", "On 23 measured first photoelectron bands of transition metals' compounds (mostly closed shells), G₀W₀ is off by a mean of 0.25 eV (2.6%) and at most 0.7 eV, which passes the limit of 5% that was set beforehand. Their deeper levels aren't checked.", "On 16 measured polarisabilities (of hydrides, halides, three metallocenes and OsO4), ωB97M-V is off by a mean of 0.31 Å³ (3.6%), which passes the limit of 6% that was set beforehand, as do its trends. It had no case like this one, so this counts as unchecked."], "vertical_ionisation_energy_eV": {"ωB97M-V": 8.7, "PBE0-D3(BJ)": 8.64, "r²SCAN-D4": 8.74, "B2GP-PLYP-D3(BJ)": 8.99, "CCSD(T)": 8.66}, "Hartree–Fock_orbitals_[binding_eV,kinetic_eV,electrons]": [[8.8, 97.4, 2, "moved to the ionisation energy"], [10.6, 22.0, 2], [11.1, 33.8, 2], [11.6, 24.0, 1], [11.9, 20.4, 1], [14.8, 106.6, 1], [16.3, 91.5, 2], [17.7, 148.7, 2], [18.2, 49.3, 1], [18.2, 55.4, 2], [18.6, 198.1, 2], [19.1, 112.3, 1], [21.8, 72.6, 1], [22.4, 67.3, 1], [26.8, 14.3, 2], [41.1, 77.7, 2], [69.2, 102.3, 3], [80.8, 105.2, 3], [110.6, 55.7, 1], [120.3, 56.7, 1], [309.4, 436.1, 2], [562.0, 794.4, 2]], "BEB_cross_section_Å²": {"10 eV": 0.106, "12 eV": 0.599, "15 eV": 1.87, "20 eV": 3.75, "30 eV": 6.53, "50 eV": 8.89, "70 eV": 9.49, "100 eV": 9.41, "200 eV": 7.85, "500 eV": 4.89, "1000 eV": 3.05}, "its_peak": {"eV": 80, "Å²": 9.53}, "BEB_rate_coefficient_for_Maxwellian_electrons_m³_per_s": {"kT = 2 eV": {"value": 3.2e-16, "with_the_methods'_highest_and_lowest_ionisation_energies": [3e-16, 3.3e-16]}, "kT = 3 eV": {"value": 2.4e-15, "with_the_methods'_highest_and_lowest_ionisation_energies": [2.3e-15, 2.4e-15]}, "kT = 5 eV": {"value": 1.4e-14, "with_the_methods'_highest_and_lowest_ionisation_energies": [1.4e-14, 1.4e-14]}, "kT = 10 eV": {"value": 6.8e-14, "with_the_methods'_highest_and_lowest_ionisation_energies": [6.7e-14, 6.8e-14]}}, "on_G₀W₀'s_levels": {"G₀W₀_levels_[binding_eV,kinetic_eV,electrons,make-up]": [[8.5, 102.1, 2, "48% Fe 3d, 37% Br 4p"], [9.6, 41.1, 2, "87% Br 4p"], [10.2, 63.5, 2, "62% Br 4p, 34% Fe 3d"], [10.4, 65.1, 1, "51% Br 4p, 25% Fe 3d"], [11.0, 22.3, 1, "88% Br 4p"], [11.4, 101.3, 1, "45% Fe 3d, 34% Br 4p"], [11.4, 154.6, 2, "83% Fe 3d"], [12.3, 192.5, 2, "99% Fe 3d"], [16.4, 52.9, 1, "27% C 2p, 27% C 2s"], [16.5, 67.8, 1, "25% O 2p, 23% C 2p"], [16.7, 55.0, 4, "66% O 2p, 30% C 2p"], [19.8, 68.8, 2, "48% O 2p, 24% C 2s"], [22.7, 14.3, 2, "94% Br 4s"], [35.7, 79.0, 2, "57% O 2s"], [61.8, 102.5, 3, "100% Fe 3p", "DFT's"], [66.2, 104.0, 3, "100% Fe 3p", "DFT's"], [97.2, 55.6, 1, "98% Fe 3s", "DFT's"], [101.3, 56.2, 1, "98% Fe 3s", "DFT's"], [283.5, 435.4, 2, "99% C 1s", "DFT's"], [526.0, 793.7, 2, "100% O 1s", "DFT's"]], "BEB_cross_section_Å²": {"10 eV": 0.17, "12 eV": 0.897, "15 eV": 2.23, "20 eV": 4.27, "30 eV": 7.35, "50 eV": 10.0, "70 eV": 10.8, "100 eV": 10.8, "200 eV": 9.13, "500 eV": 5.73, "1000 eV": 3.58}, "its_peak": {"eV": 84, "Å²": 10.9}, "BEB_rate_coefficient_for_Maxwellian_electrons_m³_per_s": {"kT = 2 eV": 4.3e-16, "kT = 3 eV": 3e-15, "kT = 5 eV": 1.7e-14, "kT = 10 eV": 7.8e-14}, "agreement": "Its first level, at 8.51 eV, is 3% below ωB97M-V's vertical ionisation energy without its spin–orbit shift. Its peak is 14% above that on Hartree–Fock's levels, and its rate at kT = 3 eV is 24% above theirs."}, "in_ωB97M-V": {"dipole_moment_D": 3.44, "mean_polarisability_Å³": 11.0}, "atoms_in_ωB97X-D3(BJ)_Å": "Fe 0.000 0.000 0.000; Br 1.566 -1.529 0.735; C -1.239 1.220 -0.592; O -2.004 1.976 -0.963", "run_times": ["ωB97X-D3(BJ) relaxations of a neutral species, with its vibrations, and its single points in four functionals and with spin–orbit coupling, and its ions at that structure, its Hartree–Fock orbitals and its dipole in small fields, in PySCF (4 atoms): 1,322 s on 4 vCPUs (AMD EPYC).", "ωB97X-D3(BJ) single points of a neutral and its cation, with the neutral's Hartree–Fock orbitals and G0W0 levels, in PySCF (4 atoms): 92 s on 4 vCPUs (Intel Xeon)."]}